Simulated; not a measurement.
{"formula": "LuSbI6", "space_group": "C2", "property": "Mössbauer parameters", "of": {"nucleus": "121Sb"}, "method": {"name": "r²SCAN+rVV10", "program": "dft", "known_error": "In our tests its isomer shifts missed 16 measured ones by 0.5 mm/s on average, and its quadrupole couplings missed 83 measured ones of various elements, three of them Sb's, by 10% in the median."}, "notes": ["The parameters are for atoms at rest. Velocities are for the γ ray of 37.13 keV. The coupling is eQVzz, for the ground level's tabulated quadrupole moment Q of −543 mb (Stone, IAEA, INDC(NDS)-0833, 2021).", "The isomer shift is against InSb, from the density at the nucleus by a straight line that is fitted to the measured shifts of 16 sites. In our tests that line put InSb itself at +0.47 mm/s, and not at zero. How well it ranks similar crystals hasn't been tested.", "Spin–orbit coupling is left out, which can move the gradients at and beside Lu, Sb and I. In our tests it moved some heavy elements' by next to nothing, and Bi's in Bi₂Se₃ by over half.", "The remaining notes are on the crystal's structure and ground state.", "The gap of a halide in r²SCAN+rVV10 is typically 25 to 35% too narrow, by our tests.", "With spin–orbit coupling a gap in r²SCAN+rVV10 is usually too narrow, so it needn't be nearer the real one than the gap without."], "structure": {"cell": {"a": 7.424, "b": 12.857, "c": 7.347, "beta": 109.47}, "sites": [["Lu", "2a", 0, 0, 0], ["Sb", "2a", 0, 0.3333, 0], ["I", "4c", 0.24, 0.1635, 0.253], ["I", "4c", 0.2441, 0.9977, 0.7514], ["I", "4c", 0.2482, 0.8385, 0.2492]], "relaxed_in": "r²SCAN+rVV10", "starting_structure": "a guess, made by putting other elements into another crystal's structure, and relaxing or resizing it with learned potentials"}, "values": {"sites": {"Sb": {"isomer_shift_mm_per_s": -8.46, "quadrupole_coupling_mm_per_s": 0.56, "Vzz_1e21_V_per_m2": -1.28, "asymmetry": 0.2, "Vzz_axis": "at 58° to its shortest bond (to I)"}}}, "ground_state": {"method": "r²SCAN+rVV10", "program": "dft", "energy_above_hull_meV_per_atom": 3, "magnetic_order": "none"}, "notes_on_the_results": {"notes": ["By Löwdin's projections, Sb's valence shell holds 1.98 s and 2.40 p electrons, of which the p orbital along the axis of Vzz holds 0.81 electrons, and the two across it 0.80 each on average. These counts move charge from anions to cations, so they compare only between sites with like neighbours, and to about 0.03 electron. In our tests an imbalance of under 0.2 electron followed the gradient poorly. In a few test crystals an s electron was worth about −19 mm/s of shift, and a p electron +1."]}, "run_times": {"this_property": ["r²SCAN+rVV10 single point with electric field gradients (8 atoms, 5×5×5 k-mesh): 83 s on 4 vCPUs (Intel Xeon).", "r²SCAN+rVV10 single point (8 atoms, 5×5×5 k-mesh): 2.0 min on 4 vCPUs (Intel Xeon).", "Together these used 14 vCPU-minutes."]}}